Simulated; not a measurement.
{"material": "amorphous SiO₂/largely crystalline HfO₂ with an oxide layer of 75% Yb and 25% Be", "family": "dipole layers between amorphous silica and largely crystalline hafnia", "design": {"dopant": "Be", "codopant": "Yb", "share": 75}, "added_cations_1e14_per_cm2": {"Be": 1.81, "Yb": 5.44}, "method": "Learned potentials made this structure. NEP89 quenched the two films, and PET-MAD relaxed them, and then, with every mass set to 25 u, melted the middle of the stack at 5000 K, held it at 3200 K for 4.5 ps, cooled it to 1400 K in 9 ps and then to 100 K, and relaxed it. r²SCAN in VASP at 420 eV (PAW, Γ point, dipole correction) then relaxed it for up to 12 steps, towards 0.12 eV/Å. Atoms tagged 0 stayed where the potentials put them, and those tagged 2 moved as one body. A threshold shift is the vacuum step of a blank, which is the same stack with a layer of HfO₂, less this stack's. The learned potential is poor for open 4f shells, so it melted Lu in place of Yb, and only the DFT relaxation tells the two apart. There Yb is trivalent, with its 4f electrons held in the core, so their levels are left out of the gap. Our DFT code has no PAW file of Eu, Gd or Yb with 4f in the core, so VASP calculated these cells. The undoped ones are our DFT code's.", "check_against_measurements": "This method missed its check: for six elements, differences between mean shifts were 0.32 V off, where 0.25 was allowed and predicting no change gives 0.44. That supports a large change's direction, and not its size. The other quantities are unchecked. No measured shift was compared for Be. No measured shift was compared for Yb.", "limits": "There is no silicon channel, gate metal or fixed charge, and the layer was put at the interface by hand. The potentials have no explicit long-range electrostatics. PET-MAD's energies favour large dipoles more than r²SCAN's do, so it probably exaggerates differences between layers. The slab's free faces can set its gap. The melt's height is fixed by an assumed volume for each oxide, which the added thickness mostly repeats.", "note": "This is one small glass. Its step scatters from glass to glass by 0.6 to 1.2 V, depending on the layer, so only the mean of many is a prediction. A state's shares are of its weight inside VASP's PAW spheres, and another division would give other shares.", "zero_of_the_shifts": "The blank only adds HfO₂ to HfO₂, which should shift nothing, yet its vacuum step lies 0.26 ± 0.05 V from that of the stack with no layer, for an unknown cause. So the zero of these shifts is unsure by about that much, and those from the blank were mostly more negative than the measured ones.", "threshold_shift_of_all_cells_V": {"mean": -0.31, "standard_error": 0.082, "cells": 125, "mean_from_the_stack_with_no_layer": -0.051}, "r2SCAN": {"vacuum_step_hafnia_less_silica_eV": -1.142, "slab_gap_eV": 4.379, "highest_filled_state_shares": {"Si": 0.0, "O": 0.92, "Hf": 0.06, "Be": 0.0, "Yb": 0.02}, "lowest_empty_state_shares": {"Si": 0.0, "O": 0.14, "Hf": 0.84, "Be": 0.0, "Yb": 0.02}, "threshold_shift_V": -0.833, "largest_force_left_eV_per_angstrom": 0.109, "dopants": {"Be": {"effective_coordination_number": 2.97, "oxygen_bond_angstrom": 1.542, "share_of_its_oxygens_on_Si": 0.5, "share_of_its_oxygens_on_Hf": 0.5}, "Yb": {"effective_coordination_number": 5.44, "oxygen_bond_angstrom": 2.217, "share_of_its_oxygens_on_Si": 0.32, "share_of_its_oxygens_on_Hf": 0.87}}, "Si_O_Si_bridges": 41, "oxygens_on_one_Si": 14, "O_O_bonds": 0}, "structure_from_the_learned_potentials": {"cell_angstrom": [10.5, 10.5, 29.0], "elements": "Si Si O O O Si O Si Si O O Si O O Si O O O O O O Si O O Si Si Si Si O O O Si O O O O Si O Si O O O O O Si O O O Si O O Si O Si O O Si O O O Si O Si O O O O O Si O Si O O O O Hf O Hf O Hf O O Hf O Hf Hf O O Hf O O O Hf O Hf O Hf O O O Hf O Hf O Hf Hf O Hf O O O O O O O O O O O O Hf O O O O Hf Hf O O Hf O O O Hf Hf Hf O Hf O O Hf O O O Be O O Be O Yb O Yb O O O O O O Yb Yb Yb Yb O", "tags": "0110110001000111101101101011110110011101111111001001001110100000110001002121111122221222211212122111112211122121112121212212121212222122211122111111111111111111111", "positions_angstrom": [[5.265, 9.789, 6.414], [7.586, 5.742, 9.477], [9.058, 0.388, 10.878], [4.364, 3.748, 6.818], [8.672, 5.256, 10.596], [1.927, 5.232, 12.653], [2.082, 4.79, 7.469], [4.171, 7.804, 8.427], [0.012, 1.104, 7.141], [2.998, 9.316, 12.033], [4.382, 6.175, 8.146], [0.307, 8.926, 6.149], [2.952, 1.602, 7.624], [0.208, 0.437, 13.734], [10.178, 9.378, 13.888], [6.128, 7.084, 19.459], [7.258, 6.992, 13.032], [5.263, 8.869, 7.791], [9.672, 2.907, 11.227], [7.532, 1.724, 12.611], [6.665, 4.502, 8.939], [3.533, 7.862, 11.59], [1.784, 2.931, 9.367], [0.81, 10.486, 6.252], [1.729, 1.079, 13.994], [8.231, 9.89, 6.386], [8.826, 9.325, 11.146], [6.605, 7.593, 11.7], [0.684, 4.963, 11.615], [2.659, 0.339, 15.101], [0.596, 0.721, 8.639], [8.432, 1.836, 11.272], [1.564, 5.152, 14.272], [3.448, 6.298, 5.778], [4.139, 8.991, 5.488], [7.236, 9.046, 11.378], [3.403, 0.36, 11.62], [5.39, 3.779, 11.142], [2.056, 1.378, 8.957], [9.641, 8.874, 12.472], [9.34, 8.354, 9.955], [5.849, 8.864, 15.115], [6.607, 6.743, 10.324], [5.277, 2.604, 13.467], [10.042, 4.372, 10.594], [6.725, 5.809, 15.747], [1.498, 8.148, 5.358], [10.365, 4.466, 8.945], [5.605, 1.882, 17.51], [6.758, 9.815, 5.727], [2.825, 8.132, 7.569], [6.16, 3.236, 9.804], [8.307, 6.558, 8.238], [2.994, 7.885, 5.961], [3.858, 7.932, 10.003], [2.86, 0.586, 10.098], [4.696, 3.88, 12.625], [8.932, 0.849, 6.778], [2.458, 1.284, 12.591], [9.318, 9.075, 5.46], [3.603, 5.219, 7.039], [0.397, 2.699, 7.03], [4.455, 2.186, 7.425], [5.073, 0.924, 6.588], [3.11, 4.12, 12.412], [1.185, 2.334, 14.891], [5.297, 2.321, 8.824], [10.45, 8.149, 7.567], [1.056, 3.74, 8.139], [5.222, 5.03, 13.669], [9.045, 8.014, 8.397], [8.076, 9.159, 7.819], [2.09, 5.701, 23.582], [8.762, 6.932, 19.566], [9.085, 5.701, 23.579], [7.211, 9.973, 16.075], [3.915, 7.148, 15.298], [5.755, 6.897, 14.388], [8.988, 9.571, 15.047], [7.545, 8.425, 19.088], [9.078, 2.891, 23.638], [2.084, 0.45, 23.588], [0.336, 1.742, 23.216], [0.34, 0.489, 21.633], [7.715, 0.954, 19.626], [9.092, 9.58, 22.119], [9.09, 0.452, 23.59], [0.335, 3.215, 21.83], [3.837, 6.99, 23.214], [7.762, 10.266, 18.009], [5.437, 0.359, 16.866], [5.587, 8.14, 23.642], [4.073, 6.839, 19.499], [5.583, 0.45, 23.575], [0.009, 4.733, 15.982], [7.345, 0.483, 21.632], [2.088, 4.328, 22.111], [3.865, 5.669, 17.933], [0.194, 0.311, 17.038], [2.092, 9.836, 20.046], [3.874, 10.324, 19.276], [1.408, 6.482, 16.529], [9.082, 4.326, 22.113], [7.323, 5.737, 21.632], [0.175, 3.347, 19.132], [0.331, 6.611, 19.559], [9.551, 1.608, 19.458], [5.58, 4.33, 22.115], [2.09, 2.892, 23.639], [0.786, 8.501, 14.599], [2.087, 8.143, 23.64], [8.984, 3.726, 15.093], [2.186, 7.074, 19.92], [5.88, 9.894, 19.934], [7.342, 8.461, 21.83], [9.065, 4.202, 20.058], [5.582, 5.698, 23.593], [2.558, 3.631, 16.886], [3.825, 0.481, 21.627], [0.248, 8.425, 18.534], [5.588, 9.572, 22.111], [5.58, 2.891, 23.639], [1.843, 4.269, 19.978], [3.838, 8.457, 21.822], [4.441, 1.768, 18.703], [3.832, 1.741, 23.208], [1.85, 1.635, 16.832], [3.834, 3.205, 21.814], [6.904, 2.294, 18.424], [7.336, 6.99, 23.216], [0.34, 8.461, 21.82], [0.342, 5.738, 21.627], [7.33, 3.211, 21.82], [0.368, 10.442, 19.129], [0.34, 6.994, 23.21], [2.089, 9.578, 22.113], [3.841, 5.734, 21.631], [2.984, 5.56, 16.094], [4.133, 8.516, 18.334], [0.045, 5.187, 18.14], [7.333, 1.744, 23.21], [9.092, 8.14, 23.642], [2.584, 6.681, 12.161], [5.359, 3.124, 16.533], [5.963, 1.495, 12.574], [9.326, 6.317, 15.953], [7.426, 2.308, 10.109], [7.887, 6.647, 16.282], [4.959, 0.649, 11.793], [6.736, 3.514, 14.963], [1.574, 1.799, 18.898], [10.375, 8.127, 16.455], [5.03, 7.666, 12.28], [7.475, 1.397, 15.534], [7.772, 7.994, 17.074], [10.456, 2.919, 17.087], [2.826, 0.007, 17.56], [5.361, 4.499, 19.973], [7.287, 5.254, 19.529], [3.888, 9.275, 16.145], [3.591, 3.712, 18.934], [9.562, 1.661, 15.466], [8.985, 9.701, 20.049]]}, "structure_after_r2SCAN": {"cell_angstrom": [10.5, 10.5, 29.0], "elements": "Si Si O O O Si O Si Si O O Si O O Si O O O O O O Si O O Si Si Si Si O O O Si O O O O Si O Si O O O O O Si O O O Si O O Si O Si O O Si O O O Si O Si O O O O O Si O Si O O O O Hf O Hf O Hf O O Hf O Hf Hf O O Hf O O O Hf O Hf O Hf O O O Hf O Hf O Hf Hf O Hf O O O O O O O O O O O O Hf O O O O Hf Hf O O Hf O O O Hf Hf Hf O Hf O O Hf O O O Be O O Be O Yb O Yb O O O O O O Yb Yb Yb Yb O", "tags": "0110110001000111101101101011110110011101111111001001001110100000110001002121111122221222211212122111112211122121112121212212121212222122211122111111111111111111111", "positions_angstrom": [[5.265, 9.789, 6.414], [7.588, 5.74, 9.466], [9.106, 0.388, 10.832], [4.364, 3.748, 6.818], [8.664, 5.247, 10.593], [1.96, 5.277, 12.558], [2.082, 4.79, 7.469], [4.171, 7.804, 8.427], [0.012, 1.104, 7.141], [3.078, 9.359, 12.031], [4.382, 6.175, 8.146], [0.307, 8.926, 6.149], [2.952, 1.602, 7.624], [0.313, 0.501, 13.461], [10.322, 9.452, 13.716], [6.176, 7.084, 19.089], [7.324, 6.975, 12.975], [5.263, 8.869, 7.791], [9.714, 2.912, 11.202], [7.561, 1.76, 12.533], [6.665, 4.502, 8.939], [3.581, 7.894, 11.576], [1.787, 2.927, 9.373], [0.81, 10.486, 6.252], [1.796, 1.21, 13.739], [8.231, 9.89, 6.386], [8.877, 9.325, 11.106], [6.654, 7.609, 11.669], [0.71, 4.998, 11.549], [2.735, 0.486, 14.839], [0.596, 0.721, 8.639], [8.482, 1.838, 11.205], [1.575, 5.203, 14.163], [3.448, 6.298, 5.778], [4.139, 8.991, 5.488], [7.291, 9.067, 11.379], [3.495, 0.366, 11.503], [5.434, 3.736, 11.094], [2.056, 1.378, 8.957], [9.773, 8.837, 12.354], [9.361, 8.333, 9.935], [5.881, 8.839, 14.898], [6.624, 6.769, 10.29], [5.262, 2.563, 13.374], [10.047, 4.387, 10.579], [6.829, 5.764, 15.64], [1.498, 8.148, 5.358], [10.365, 4.466, 8.945], [5.625, 1.875, 17.197], [6.758, 9.815, 5.727], [2.825, 8.132, 7.569], [6.205, 3.211, 9.767], [8.307, 6.558, 8.238], [2.994, 7.885, 5.961], [3.882, 7.964, 9.992], [2.918, 0.51, 9.992], [4.724, 3.862, 12.555], [8.932, 0.849, 6.778], [2.558, 1.408, 12.353], [9.318, 9.075, 5.46], [3.603, 5.219, 7.039], [0.397, 2.699, 7.03], [4.455, 2.186, 7.425], [5.073, 0.924, 6.588], [3.154, 4.177, 12.347], [1.198, 2.434, 14.63], [5.297, 2.321, 8.824], [10.45, 8.149, 7.567], [1.056, 3.74, 8.139], [5.339, 5.005, 13.544], [9.045, 8.014, 8.397], [8.076, 9.159, 7.819], [2.123, 5.694, 23.208], [8.829, 6.92, 19.223], [9.119, 5.694, 23.205], [7.246, 9.981, 15.786], [3.956, 7.118, 15.092], [5.817, 6.853, 14.315], [9.078, 9.683, 14.801], [7.612, 8.403, 18.761], [9.112, 2.884, 23.264], [2.118, 0.443, 23.214], [0.37, 1.735, 22.842], [0.374, 0.482, 21.259], [7.755, 0.943, 19.285], [9.125, 9.573, 21.745], [9.124, 0.445, 23.216], [0.369, 3.208, 21.456], [3.871, 6.983, 22.84], [7.759, 10.242, 17.692], [5.454, 0.358, 16.547], [5.62, 8.133, 23.268], [4.114, 6.912, 19.184], [5.616, 0.443, 23.201], [0.051, 4.697, 15.724], [7.379, 0.476, 21.258], [2.122, 4.321, 21.737], [3.931, 5.655, 17.706], [0.252, 0.317, 16.762], [2.141, 9.841, 19.704], [3.914, 10.333, 18.94], [1.461, 6.568, 16.438], [9.116, 4.319, 21.739], [7.357, 5.73, 21.258], [0.194, 3.323, 18.825], [0.399, 6.583, 19.214], [9.583, 1.594, 19.121], [5.614, 4.323, 21.741], [2.123, 2.886, 23.265], [0.949, 8.632, 14.467], [2.121, 8.136, 23.266], [9.021, 3.709, 14.88], [2.225, 7.089, 19.592], [5.906, 9.878, 19.594], [7.375, 8.454, 21.456], [9.081, 4.182, 19.712], [5.616, 5.691, 23.219], [2.542, 3.678, 16.654], [3.859, 0.474, 21.253], [0.281, 8.441, 18.277], [5.622, 9.565, 21.737], [5.613, 2.884, 23.265], [1.846, 4.308, 19.631], [3.872, 8.45, 21.448], [4.47, 1.765, 18.397], [3.866, 1.734, 22.834], [1.886, 1.675, 16.565], [3.868, 3.198, 21.44], [6.942, 2.272, 18.09], [7.37, 6.983, 22.842], [0.374, 8.454, 21.446], [0.375, 5.731, 21.253], [7.363, 3.204, 21.446], [0.416, 10.446, 18.826], [0.374, 6.987, 22.836], [2.122, 9.572, 21.739], [3.875, 5.727, 21.257], [2.978, 5.601, 15.932], [4.149, 8.53, 17.995], [-0.003, 5.141, 17.81], [7.366, 1.737, 22.836], [9.126, 8.134, 23.268], [2.605, 6.724, 12.097], [5.352, 3.146, 16.267], [5.997, 1.491, 12.489], [9.446, 6.326, 15.583], [7.498, 2.304, 10.019], [8.036, 6.628, 15.999], [5.055, 0.626, 11.667], [6.808, 3.515, 14.766], [1.625, 1.81, 18.618], [10.411, 8.141, 16.228], [5.079, 7.666, 12.241], [7.502, 1.418, 15.316], [7.92, 7.999, 16.738], [10.499, 2.869, 16.813], [2.857, 0.029, 17.255], [5.452, 4.441, 19.649], [7.328, 5.24, 19.133], [3.874, 9.312, 15.827], [3.643, 3.709, 18.686], [9.598, 1.634, 15.215], [9.004, 9.705, 19.701]]}, "run_times": ["melt and quench of 2 cells with the learned potential PET-MAD, 64 runs (163 atoms): 3,358 to 9,322 s each on 4 vCPUs (AMD EPYC).", "r²SCAN relaxation in VASP, 128 runs (163 atoms): 1,114 to 22,033 s each on 16 vCPUs (AMD EPYC, Intel Xeon).", "HSE06 single point in VASP, 4 runs (163 atoms): 1,211 to 2,397 s each on 16 vCPUs (AMD EPYC, Intel Xeon)."]}